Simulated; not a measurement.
{"formula": "Cu2RhGa", "space_group": "F-43m", "property": "optical response and colour of a metal", "method": {"name": "r²SCAN", "program": "dft", "known_error": "In our tests on 21 metals, its reflectance near 633 nm missed the measured one by 4 percentage points in the median, but by 19 to 28 in copper, TiN and AuAl₂, and in an earlier test by 38 in VN."}, "notes": ["The spectrum is that of independent particles, without local fields or spin–orbit coupling. The free electrons' damping isn't calculated, but taken as 0.1 eV. The transitions between bands are smeared by 0.1 eV, and their lifetimes, which would smooth peaks and dips, are left out.", "A reflectance is a flat surface's at normal incidence, and the colour is that of its mirror reflection in daylight. They and ε are means over polarisations. The film is free-standing and has that mean ε, and the sunlight is AM1.5G. The sphere is far smaller than the wavelength, and a value for a range is a mean over photon energy.", "r²SCAN puts the filled d bands of Cu too high, so any transitions from them begin too low, in a true metal by some tenths of an eV.", "The lowest plasmon is taken as the first energy at which ε₁ rises through zero with an ε₂ under 2, or under 5 if that zero is sharp. The strongest peak of energy loss can lie far higher. Over 8 eV ε₁ often grazes zero, so the plasmon can be many eV wide, and another zero could have counted. Its energy hasn't been tested against measurement."], "structure": {"cell": {"a": 5.875}, "sites": [["Cu", "4a", 0, 0, 0], ["Cu", "4c", 0.25, 0.25, 0.25], ["Rh", "4b", 0.5, 0.5, 0.5], ["Ga", "4d", 0.75, 0.75, 0.75]], "relaxed_in": "r²SCAN", "starting_structure": "a calculated one from the Open Quantum Materials Database"}, "values": {"unscreened_plasma_energy_of_free_electrons_eV": 7.05, "lowest_plasmon_eV": 14.44, "interband_onset_eV": null, "reflectance_percent": {"450 nm": 48, "550 nm": 56, "633 nm": 62, "650 nm": 63}, "permittivity_at_633_nm": {"ε1": -8.2, "ε2": 14}, "interband_ε2": {"0.5 eV": 41, "0.75 eV": 16, "1 eV": 6.5, "1.25 eV": 8.0, "1.5 eV": 14, "2 eV": 13, "3 eV": 8.4, "5 eV": 7.9}, "plasmonic_quality_−ε1/ε2_at_633_nm": 0.57, "colour_CIELAB": {"L*": 80, "a*": 2, "b*": 8, "C*": 8}, "sunlight_absorbed_by_an_opaque_piece_percent": 33, "daylight_through_a_10_nm_film_percent": 34, "absorption_of_a_small_sphere_in_water_um2_per_um3": {"400 to 700 nm": 24, "700 to 1350 nm": 6.0}, "mean_interband_ε2_from_800_to_2500_nm": 15}, "ground_state": {"method": "r²SCAN", "program": "dft", "energy_above_hull_meV_per_atom": 97, "magnetic_order": "none"}, "notes_on_the_results": {"notes": ["The mean ε₁ first rises through zero at 3.82 eV, but with an ε₂ of 6.3 that is too damped to count as a plasmon. The lowest zero that is sharp, or has little loss, is the plasmon at 14.44 eV.", "Up to 8 eV, the mean ε₂ of the transitions between bands has local peaks of 17 at 1.7 eV and 8.2 at 4.9 eV. It is already over 1 at 0.3 eV, the lowest energy that is looked at, so no onset is given. A clear window, in which it stays under 1 just above the plasmon, is looked for only where the plasmon lies under 5 eV.", "Between 0.5 and 5 eV, a small sphere of it in water absorbs with its most prominent peak at 3.84 eV, where its cross-section for each volume is 49 μm² per μm³ and ε is 0.07 + 6.3i. The sphere's plasmon needs ε₁ near −3.5 and a small ε₂."]}, "run_times": {"this_property": ["r²SCAN single point with independent-particle optics (4 atoms, 11×11×11 k-mesh, 58 bands, k·p interpolation between the k-points): 41 s on 4 vCPUs (Intel Xeon)."]}}